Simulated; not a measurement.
{"title": "A matched pair for the selective deposition of Mo: Mo(MeCp)(CO)₂(NO), with Hacac as the inhibitor, on Mo(110) and on SiO₂", "precursor": "Mo(MeCp)(CO)₂(NO) [dicarbonyl(methylcyclopentadienyl)(nitrosyl)molybdenum]", "inhibitor": "Hacac [acetylacetone (enol)]", "co-reactant": "H₂ [hydrogen]", "series": ["Selective deposition: each precursor, after Hacac [acetylacetone (enol)], on two surfaces. The first is bare Mo(110), and the second is amorphous SiO₂ with 4.1 OH per nm²", "Selective deposition: Mo(MeCp)(CO)₂(NO) [dicarbonyl(methylcyclopentadienyl)(nitrosyl)molybdenum], after each inhibitor, on two surfaces. The first is bare Mo(110), and the second is amorphous SiO₂ with 4.1 OH per nm²"], "method": "Plane-wave PAW DFT, on periodic slabs. Learned potentials quenched any glass and proposed the poses and paths, and r²SCAN+rVV10 refined the lowest, so it gives the structures, bond lengths and charges. The other functionals' energies are single points on those structures, with hybrids only where the slab has a gap. A lower pose or path may exist, and only a few sorts of first reaction were searched. On a layer those were up to three sorts at what is left of the surface, and one attack on the inhibitor.", "known_errors": "Such calculations failed our test of whether they predict a measured selectivity. A kinetic rule, which we fixed beforehand, turned their energies into a call of growth on one surface, on the other, or with no selectivity. It was right for 22 of 50 published cases (44%), where always saying “no selectivity” is right for 25. Of the 25 selective cases it got 6 and had 3 backwards, and it called 9 of the other 25 selective. Where all the functionals agreed it was right for 19 of 38. On 24 further cases it got 11, as does that same guess. This tests the slabs, the energies and that rule together, and says nothing of any one energy's accuracy. The simpler comparisons of rates that are given here weren't tested themselves, and neither they nor the methods' agreement should be read as a forecast of whether or where a film grows. Each surface is one small, ideal patch, which is taken to stay as it is. A rate is that of the most reactive site that was found, however scarce, so a face with few such sites can seem as reactive as one with many. Steps, grain boundaries, dirt, later reactions, the precursor's decomposition in the gas and the growth of nuclei are left out, so a ratio of first steps' rates isn't a film's selectivity. This method's transition states missed our check against measurements: r²SCAN+rVV10 put 18 of 19, mostly of small molecules on silicon and metals, lower against the gas than experiments do, and was off by 0.38 eV on average (76% of their mean size, or 3.7 decades in a rate at 250 °C), and rev-vdW-DF2 by 0.30 eV (59%). A second check judged r²SCAN+rVV10's mean errors by pass marks that we fixed beforehand. Its measurements are mostly of small molecules, and its desorptions mostly of weakly bound ones, near 200 K. The 55 free-energy barriers to desorption from metals were 22% off, mostly too high, which passes, but is no better than guessing one value for all (rev-vdW-DF2 was 30% off, mostly too low, and misses). Without Au and Ag r²SCAN+rVV10's error is 32%, which would miss. The 31 on bare oxides and graphite were 18% off, which passes (rev-vdW-DF2 was 29% off, and misses). The 20 prefactors of desorption were 1.5 decades off, mostly too high, which only just passes, but is no better than guessing one value for all. The 16 free-energy barriers to a first reaction on metals were 26% off, mostly too low, which misses (rev-vdW-DF2 was 26% off, mostly too low, and misses). The 14 free-energy barriers to a layer's decomposition on metals were 51% off, mostly too high, which misses, and is no better than guessing one value for all (rev-vdW-DF2 was 50% off, and misses). The worst was four times too high, in a perfect layer that left its fragments no free site, and 3 more layers gave no value. The 10 chances that a precursor reacts at a collision were 4.2 decades off, too high in 8, which misses, and is no better than guessing one value for all (rev-vdW-DF2 was 4.0 decades off, too high in 8, and misses). About half of those references are our estimates from the dose that saturates a face, whereas the calculation is for its best site. The 12 chances that H₂ or CH₄ reacts at a collision with a metal were 1.6 decades off, too high in 12, which passes (rev-vdW-DF2 was 1.0 decades off, too high in 10, and passes). The 43 full layers' densities were 27% off, which misses. On metals the outcome was right for 42 of 43 molecules that react on heating, and 18 of 27 that leave whole, which misses. Another 5 of its slowest cases hadn't ended. No rate was checked for a precursor of Mo, Ru or Hf, on a native oxide, or for any precursor on a layer. The SiO₂ slab isn't in its lowest form. The values here count from the slab as it was prepared, unless they say otherwise.", "definitions": "Energies are electronic ones, in eV, with no zero-point term. A binding energy, a top and a reaction energy count from the surface and the molecule apart, and are negative where they lie lower. A reaction's top is its highest saddle, or what stands in for one, and its products may lie higher still. Its barrier is that top above the whole molecule's bound state, as it's given. No barrier was searched between that state and the gas or a path's start, so the desorption barrier is taken as the binding's size. A reaction's values are those of the site where its path was followed, and its product may lie lower at another. A table of the fastest reaction's rates takes each method's own fastest at each temperature. But on a layer each reaction's way in from the gas was followed too, and gives the top where it's the harder step. A layer's loss counts from the intact layer, with any co-reactant apart. It's that of one of the better-held molecules, so a weaker one may go sooner, and the last ones later. A method that has no value for it is given r²SCAN+rVV10's in the fates. Those and the uptakes are a freshly dosed layer's, before any co-reactant. A star marks what is bound to the surface, and ·H a molecule or ligand that has taken up a hydrogen.", "rates": {"about": "Rates are by transition-state theory, from each named method's energies on r²SCAN+rVV10's structures, with a value for each temperature. The spread is the range of the methods' logarithms. rev-vdW-DF2 and optB88-vdW are close kin, so their agreement shows little. Gases are ideal, with their translation, rigid rotation, symmetry number and spin. Calculated vibrations are r²SCAN+rVV10's harmonic ones, of the whole molecule and of the surface's light atoms that it engages. A small imaginary one counts as real, and any under 50 cm⁻¹ is raised to that. Estimated vibrations come from a rule of ours, which turns a gas's rigid motions into soft vibrations and is fitted to calculated ones, so their prefactors are only typical ones. On 919 calculated states, most of them outside that fit, it misses the free energy's thermal part by 12% on average (about 13-fold in a rate at 280 °C), and by far more with bulky ligands, so it's shifted to match a like calculated state where there is one. For a bulky precursor that is bonded or reacting on an insulator's layer, that shift instead comes from fits of ours to how tightly its structure is held, made on about 4,000 calculated states. With each face left out in turn, they miss those states' thermal part by 5% on average (about threefold in a rate at 250 °C). They're less sure in the most crowded states, and at a top that is no saddle. On a conductor's layer the same fits are used, and are less sure, since they were made on insulators. They're corrected there by half of their mean miss on the clean face, for that precursor or else for others. Every site is taken to cover 0.2 nm², to match the calculated one, to ignore its neighbours and to trap each molecule that strikes it while it's empty. Desorption follows from that by detailed balance. “At once” marks a constant over kT/h, about 10¹³ s⁻¹, where this theory fails and no spread is given. A reaction's rate is how fast an unreacted site is converted for good, if that were its only reaction. A product can fall back until its by-product leaves, or until a further step uses it up, which is assumed to take a second. Only the time that a site spends unreacted is counted, so a rate can exceed that step's. A reaction with no barrier, whose product lies below the bound molecule, is taken straight from the gas, with no wait as that molecule, so its rate is an upper limit. A layer's group that leaves as a molecule counts as lost only once it's in the gas. An H atom that splits off an arriving molecule on a metal is assumed not to return. The rate includes the wait for a molecule, so it can't exceed the collisions, and methods that all reach that limit may still differ on the barrier. Tunnelling, other conformers and a weakly bound molecule's free gliding are left out, so the spread isn't the whole error. These are single steps on an ideal face, and not rates of growth.", "celsius": [150, 250, 350], "pressures_Pa": {"precursor": 10, "inhibitor": 100, "co-reactant": 100}}, "surfaces": {"Mo(110)": {"is": "bare Mo(110)", "work_function_eV": {"r²SCAN+rVV10": 4.74}}, "SiO₂": {"is": "amorphous SiO₂ with 4.1 OH per nm²", "note": "This is one patch of 1.5 nm² of one glass, whose sites differ from each other and from other patches'. It has strained small rings, and hollows about 5 Å deep.", "slab's_band_edges_from_the_vacuum_eV": {"r²SCAN+rVV10": {"highest_filled": -8.15, "lowest_empty": -1.93}, "HSE06-D3(BJ)": {"highest_filled": -9.09, "lowest_empty": -1.75}}}}, "precursor_on_the_clean_surfaces": {"Mo(110)": {"cell": "1.12 nm², 64 atoms before the gas, 3×3 k-points and 540 eV", "doubts": ["Some of these results are doubtful; see the notes after them."], "whole_molecule": {"held_by": "3 bonds between its N and the face's Mo, 3 bonds between its Mo and the face's Mo, 6 bonds between its C and the face's Mo and 5 bonds between its O and the face's Mo", "shortest_distances_Å": {"its N to the face's Mo": 2.09, "its Mo to the face's Mo": 2.8, "its C to the face's Mo": 2.18}, "its_most_stretched_bond": "N–O, by 24%", "bader_charge_of_the_bound_molecule_e": -2.99, "binding_energy_eV": {"r²SCAN+rVV10": -6.82, "rev-vdW-DF2": -6.15, "optB88-vdW": -5.97, "spread": "0.85 eV (12%)"}, "vibrations": "calculated", "desorption": {"log10_prefactor_per_second_at_250_C": 21.5, "log10_rate_constant_per_second": {"r²SCAN+rVV10": [-60.1, -44.5, -33.9], "rev-vdW-DF2": [-52.1, -38.0, -28.5], "optB88-vdW": [-50.0, -36.3, -27.0], "spread": [10.1, 8.2, 6.9]}}}, "fastest_reaction_by_r²SCAN+rVV10_at_250_C": {"equation": "Mo(MeCp)(CO)₂(NO) → O* + C₈H₇MoNO₂*", "doubts": ["Some of these results are doubtful; see the notes after them."], "sort": "scission of its N–O bond", "lengths_at_its_top_Å": {"N–O, parting": 1.6}, "bader_charge_of_the_gas's_atoms_at_its_end_e": -3.93, "barrier_eV": {"r²SCAN+rVV10": 0.05, "rev-vdW-DF2": 0.0, "optB88-vdW": -0.01, "spread": "0.06 eV"}, "reaction_energy_eV": {"r²SCAN+rVV10": -10.72, "rev-vdW-DF2": -9.84, "optB88-vdW": -9.71, "spread": "1.01 eV (9%)"}, "vibrations": "calculated", "log10_prefactor_per_second_at_250_C": 13.2, "notes_on_the_results": {"doubts": ["Its reaction energy is that of a lower form of the product, to which no way was calculated."]}}, "log10_rate_of_the_fastest_reaction_per_site_per_second": {"r²SCAN+rVV10": [4.2, 4.2, 4.1], "rev-vdW-DF2": [4.2, 4.2, 4.1], "optB88-vdW": [4.2, 4.2, 4.1], "spread": [0.0, 0.0, 0.0]}, "other_reactions": [{"equation": "Mo(MeCp)(CO)₂(NO) → Mo(MeCp)(CO)₂* + NO*", "doubts": ["Some of these results are doubtful; see the notes after them."], "r²SCAN+rVV10": {"reaction_energy_eV": -6.86}, "notes_on_the_results": {"doubts": ["Its reaction energy is that of a lower form of the product, to which no way was calculated."]}}], "notes_on_the_results": {"doubts": ["The bound molecule has a bond far longer than in the gas (N–O, by 24%), so it's only loosely called whole."]}}, "SiO₂": {"cell": "1.45 nm², 101 atoms before the gas, 1×1 k-points and 540 eV", "doubts": ["Some of these results are doubtful; see the notes after them."], "whole_molecule": {"held_by": "2 hydrogen bonds between its O and the face's H", "shortest_distances_Å": {"its O to the face's H": 1.76}, "its_most_stretched_bond": "N–O, by 3%", "bader_charge_of_the_bound_molecule_e": 0.03, "binding_energy_eV": {"r²SCAN+rVV10": -1.17, "rev-vdW-DF2": -1.04, "optB88-vdW": -1.4, "HSE06-D3(BJ)": -1.32, "ωB97M-V": -1.34, "spread": "0.36 eV (31%)"}, "vibrations": "calculated", "desorption": {"log10_prefactor_per_second_at_250_C": 19.3, "log10_rate_constant_per_second": {"r²SCAN+rVV10": [6.5, 9.0, 10.6], "rev-vdW-DF2": [8.1, 10.2, 11.7], "optB88-vdW": [3.7, 6.7, 8.7], "HSE06-D3(BJ)": [4.7, 7.5, 9.4], "ωB97M-V": [4.5, 7.3, 9.2], "spread": [4.4, 3.5, 3.0]}}}, "fastest_reaction_by_r²SCAN+rVV10_at_250_C": {"equation": "O–H* + Mo(MeCp)(CO)₂(NO) → O–Mo(CO)₂(NO)* + MeCpH", "sort": "exchange of its MeCp with the face's O–H", "lengths_at_its_top_Å": {"O–H, parting": 0.98, "H–C, forming": 1.93, "Mo–O, forming": 2.52}, "barrier_eV": {"r²SCAN+rVV10": 1.79, "rev-vdW-DF2": 1.82, "optB88-vdW": 1.83, "HSE06-D3(BJ)": 1.87, "ωB97M-V": 2.08, "spread": "0.29 eV (16%)"}, "reaction_energy_with_the_by_product_in_the_gas_eV": {"r²SCAN+rVV10": 0.56, "rev-vdW-DF2": 0.67, "optB88-vdW": 0.36, "HSE06-D3(BJ)": 0.55, "ωB97M-V": 0.63, "spread": "0.31 eV (55%)"}, "desorption_barrier_of_the_by_product_eV": {"r²SCAN+rVV10": 1.0, "rev-vdW-DF2": 0.9, "optB88-vdW": 1.02, "HSE06-D3(BJ)": 0.94, "ωB97M-V": 1.04, "spread": "0.14 eV (14%)"}, "vibrations": "calculated", "log10_prefactor_per_second_at_250_C": 14.2}, "log10_rate_of_the_fastest_reaction_per_site_per_second": {"r²SCAN+rVV10": [-9.2, -7.7, -6.6], "rev-vdW-DF2": [-11.1, -9.2, -7.9], "optB88-vdW": [-7.5, -5.8, -5.0], "HSE06-D3(BJ)": [-8.4, -6.9, -6.0], "ωB97M-V": [-8.6, -7.2, -6.3], "spread": [3.6, 3.4, 2.9]}, "other_reactions": [{"equation": "Mo(MeCp)(CO)₂(NO) → Mo(MeCp)(CO)(NO)* + CO", "doubts": ["Some of these results are doubtful; see the notes after them."], "r²SCAN+rVV10": {"reaction_energy_with_the_by_product_in_the_gas_eV": 0.7}, "notes_on_the_results": {"doubts": ["Another proposed path, which might be lower, came to nothing in DFT."]}}], "notes_on_the_results": {"doubts": ["D3's coefficients for Mo switch near these structures, by a step of about 0.09 eV for each such atom, so HSE06-D3(BJ)'s values are less sure."]}}}, "inhibitor_on_the_clean_surfaces": {"Mo(110)": {"cell": "1.12 nm², 64 atoms before the gas, 3×3 k-points and 540 eV", "whole_molecule": {"held_by": "2 bonds between its O and the face's Mo and 6 bonds between its C and the face's Mo", "shortest_distances_Å": {"its O to the face's Mo": 2.04, "its C to the face's Mo": 2.22}, "its_most_stretched_bond": "C–O, by 10%", "bader_charge_of_the_bound_molecule_e": -1.25, "binding_energy_eV": {"r²SCAN+rVV10": -2.92, "rev-vdW-DF2": -2.55, "optB88-vdW": -2.43, "spread": "0.49 eV (17%)"}, "vibrations": "calculated", "desorption": {"log10_prefactor_per_second_at_250_C": 20.3, "log10_rate_constant_per_second": {"r²SCAN+rVV10": [-14.8, -8.1, -3.6], "rev-vdW-DF2": [-10.4, -4.5, -0.5], "optB88-vdW": [-9.0, -3.3, 0.4], "spread": [5.8, 4.8, 4.0]}}}, "fastest_reaction_by_r²SCAN+rVV10_at_250_C": {"equation": "Hacac → C₅H₇O₂* + H*, by C–H scission", "doubts": ["Some of these results are doubtful; see the notes after them."], "sort": "scission of one of its C–H bonds", "lengths_at_its_top_Å": {"C–H, parting": 1.49}, "bader_charge_of_the_gas's_atoms_at_its_end_e": -1.76, "barrier_eV": {"r²SCAN+rVV10": 0.21, "rev-vdW-DF2": 0.19, "optB88-vdW": 0.23, "spread": "0.04 eV (19%)"}, "top_eV": {"r²SCAN+rVV10": -2.71, "rev-vdW-DF2": -2.35, "optB88-vdW": -2.2, "spread": "0.51 eV (19%)"}, "vibrations": "calculated", "log10_prefactor_per_second_at_250_C": 13.2, "notes_on_the_results": {"doubts": ["Its reaction energy is that of a lower form of the product, to which no way was calculated."]}}, "log10_rate_of_the_fastest_reaction_per_site_per_second": {"r²SCAN+rVV10": [5.4, 5.4, 5.3], "rev-vdW-DF2": [5.4, 5.4, 5.3], "optB88-vdW": [5.4, 5.4, 5.3], "spread": [0.0, 0.0, 0.0]}, "other_reactions": [{"equation": "Hacac → acac* + H*, by O–H scission"}]}, "SiO₂": {"cell": "1.45 nm², 101 atoms before the gas, 1×1 k-points and 540 eV", "whole_molecule": {"held_by": "1 hydrogen bond between its O and the face's H", "shortest_distances_Å": {"its O to the face's H": 1.67}, "bader_charge_of_the_bound_molecule_e": 0.05, "binding_energy_eV": {"r²SCAN+rVV10": -1.15, "rev-vdW-DF2": -1.07, "optB88-vdW": -1.32, "HSE06-D3(BJ)": -1.18, "ωB97M-V": -1.15, "spread": "0.25 eV (22%)"}, "vibrations": "calculated", "desorption": {"log10_prefactor_per_second_at_250_C": 18.1, "log10_rate_constant_per_second": {"r²SCAN+rVV10": [5.5, 7.9, 9.5], "rev-vdW-DF2": [6.5, 8.7, 10.2], "optB88-vdW": [3.5, 6.3, 8.2], "HSE06-D3(BJ)": [5.1, 7.6, 9.3], "ωB97M-V": [5.5, 7.9, 9.6], "spread": [3.0, 2.4, 2.0]}}}, "fastest_reaction_by_r²SCAN+rVV10_at_250_C": {"equation": "OH* + Hacac → acac* + H₂O", "doubts": ["Some of these results are doubtful; see the notes after them."], "sort": "condensation of its O–H with the face's O–H group", "lengths_at_its_top_Å": {"O–H, parting": 1.37, "Si–O, parting": 1.82, "H–O, forming": 1.07, "Si–O, forming": 1.77}, "barrier_eV": {"r²SCAN+rVV10": 1.35, "rev-vdW-DF2": 1.36, "optB88-vdW": 1.5, "HSE06-D3(BJ)": 1.45, "ωB97M-V": 1.43, "spread": "0.15 eV (11%)"}, "top_eV": {"r²SCAN+rVV10": 0.2, "rev-vdW-DF2": 0.3, "optB88-vdW": 0.18, "HSE06-D3(BJ)": 0.27, "ωB97M-V": 0.28, "spread": "0.12 eV (60%)"}, "desorption_barrier_of_the_by_product_eV": {"r²SCAN+rVV10": 0.53, "rev-vdW-DF2": 0.36, "optB88-vdW": 0.45, "HSE06-D3(BJ)": 0.33, "ωB97M-V": 0.49, "spread": "0.20 eV (38%)"}, "vibrations": "calculated", "log10_prefactor_per_second_at_250_C": 11.8, "notes_on_the_results": {"doubts": ["A stretch of its way has no located saddle, and a higher one may lie there."]}}, "log10_rate_of_the_fastest_reaction_per_site_per_second": {"r²SCAN+rVV10": [-4.3, -3.6, -3.2], "rev-vdW-DF2": [-5.4, -4.6, -4.0], "optB88-vdW": [-4.3, -3.5, -3.0], "HSE06-D3(BJ)": [-4.3, -4.2, -3.7], "ωB97M-V": [-4.2, -4.0, -3.8], "spread": [1.2, 1.1, 1.0]}, "other_reactions": [{"equation": "Hacac → acac* + H*, by O–H scission, opening one of the face's Si–O bonds", "notes_on_the_results": {"doubts": ["At 250 °C its product mostly falls back."]}}]}}, "inhibitor_layers": {"Mo(110)": {"form": "a layer of C₅H₇O₂ from Hacac, held by C–Mo and O–Mo bonds (Hacac → C₅H₇O₂* + ½ H₂)", "height_Å": 4.3, "bonds_to_the_face": {"C–Mo": {"for_each_molecule": 4.0, "mean_Å": 2.37}, "O–Mo": {"for_each_molecule": 4.6, "mean_Å": 2.19}}, "share_of_the_face_hidden_from_above": 0.97, "widest_opening_from_above_Å": 0.9, "widest_opening_with_one_missing_Å": 2.8, "energy_of_adding_the_first_eV": {"r²SCAN+rVV10": -3.29, "rev-vdW-DF2": -3.01, "optB88-vdW": -2.99, "spread": "0.30 eV (9%)"}, "loss_by_H₂": {"equation": "C₅H₇O₂* + H₂ → Hacac + H*", "doubts": ["Some of these results are doubtful; see the notes after them."], "reaction_energy_with_the_by_product_in_the_gas_eV": {"r²SCAN+rVV10": 1.3, "rev-vdW-DF2": 1.06, "optB88-vdW": 1.21, "spread": "0.24 eV (18%)"}, "vibrations": "calculated", "log10_rate_per_molecule_per_second": {"r²SCAN+rVV10": [-5.8, -3.1, -1.9], "rev-vdW-DF2": [-5.5, -3.8, -2.6], "optB88-vdW": [-6.2, -4.4, -3.1], "spread": [0.7, 1.3, 1.2]}, "notes_on_the_results": {"doubts": ["The layer is crowded, in that its weakest molecule gains 2.1 eV less than a lone one in r²SCAN+rVV10. Any one molecule's loss can relieve that, so a fast loss may only thin the layer."]}}}, "SiO₂": {"doubts": ["Some of these results are doubtful; see the notes after them."], "molecules_in_the_cell": 1, "molecules_per_nm2": 0.7, "height_Å": 4.3, "bonds_to_the_face": {"O–Si": {"for_each_molecule": 2.0, "mean_Å": 1.82}}, "hydrogen_bonds": {"the face's O–H to its O": {"for_each_molecule": 1.0, "mean_Å": 1.97}}, "share_of_the_face_hidden_from_above": 0.24, "widest_opening_from_above_Å": 8.0, "face's_protons_left_in_the_cell": {"O–H": 7}, "energy_of_adding_the_first_eV": {"r²SCAN+rVV10": -1.19, "rev-vdW-DF2": -1.0, "optB88-vdW": -1.19, "HSE06-D3(BJ)": -1.16, "ωB97M-V": -1.25, "spread": "0.25 eV (21%)"}, "notes_on_the_results": {"doubts": ["By r²SCAN+rVV10 this form wouldn't be taken up in 100 s at 100 Pa and then stay for a second, between 100 and 300 °C, so the layer may not form.", "The layer that we call full hides 24% of the face, not counting the face's own groups, and has an opening 8.0 Å wide. One more molecule can be added, and only our criterion on its energy stops the layer there."]}}}, "precursor_on_a_full_layer": {"Mo(110)": {"cell": "1.54 nm², with 158 atoms in the slab and its layer, 2×2 k-points and a cutoff of 540 eV", "not_searched": ["The clean face's reaction Mo(MeCp)(CO)₂(NO) → Mo(MeCp)(CO)₂* + NO* wasn't searched here."], "whole_molecule": {"held_by": "no bond or hydrogen bond, going by distances", "shortest_distances_Å": {"its Mo to an inhibitor's H": 3.11}, "height_of_its_Mo_above_the_undisturbed_layer's_highest_heavy_atom_Å": 3.0, "bader_charge_of_the_bound_molecule_e": -0.02, "binding_energy_eV": {"r²SCAN+rVV10": -0.65, "rev-vdW-DF2": -0.54, "optB88-vdW": -0.77, "spread": "0.23 eV (35%)"}, "vibrations": "estimated", "desorption": {"log10_prefactor_per_second_at_250_C": 17.9, "log10_rate_constant_per_second": {"r²SCAN+rVV10": [11.5, 12.7, "at once"], "rev-vdW-DF2": [12.7, "at once", "at once"], "optB88-vdW": [10.0, 11.5, 12.5], "spread": [2.7, null, null]}}}, "fastest_reaction_by_r²SCAN+rVV10_at_250_C": {"equation": "Mo(MeCp)(CO)₂(NO) → O* + C₈H₇MoNO₂*", "doubts": ["Its way in between the inhibitors wasn't followed all the way from the gas, and may have a higher point.", "Some of these results are doubtful; see the notes after them."], "sort": "scission of its N–O bond", "lengths_at_its_top_Å": {"N–O, parting": 1.73}, "barrier_eV": {"r²SCAN+rVV10": 2.12, "rev-vdW-DF2": 2.49, "optB88-vdW": 2.48, "spread": "0.37 eV (17%)"}, "top_eV": {"r²SCAN+rVV10": 1.47, "rev-vdW-DF2": 1.95, "optB88-vdW": 1.71, "spread": "0.48 eV (33%)"}, "reaction_energy_eV": {"r²SCAN+rVV10": -1.26, "rev-vdW-DF2": -0.64, "optB88-vdW": -0.92, "spread": "0.62 eV (49%)"}, "vibrations": "estimated", "log10_prefactor_per_second_at_250_C": 9.7, "notes_on_the_results": {"doubts": ["The search moved inhibitors by up to 2.0 Å across the face, and the energies include that. No barrier to those moves was calculated, so the layer may block more than this shows."]}}, "log10_rate_of_the_fastest_reaction_per_site_per_second": {"r²SCAN+rVV10": [-21.7, -18.4, -16.1], "rev-vdW-DF2": [-27.1, -22.3, -19.0], "optB88-vdW": [-23.8, -19.7, -16.8], "spread": [5.4, 3.9, 2.9]}, "other_reactions": [{"equation": "[C₅H₇O₂]* + Mo(MeCp)(CO)₂(NO) → [C₅H₇O₂]Mo(MeCp)(CO)(NO)* + CO, where the inhibitor's group is in square brackets", "doubts": ["Its by-product was started where a simple model of dispersion holds it well, so it may bind more strongly elsewhere on the surface.", "Some of these results are doubtful; see the notes after them."], "r²SCAN+rVV10": {"reaction_energy_with_the_by_product_in_the_gas_eV": 1.69}, "notes_on_the_results": {"doubts": ["Its saddle wasn't followed down to the reactants and the products."]}}]}, "SiO₂": "It wasn't calculated, since this layer isn't shown to stay at any of these temperatures, by any of the methods."}, "precursor_on_a_layer_with_one_molecule_missing": {"Mo(110)": {"cell": "1.54 nm², with 144 atoms in the slab and its layer, 2×2 k-points and a cutoff of 540 eV", "not_searched": ["No further reaction was searched, since in the learned potential the precursor reacts freely with the face itself."], "whole_molecule": {"held_by": "bonding of its O to the face's Mo", "shortest_distances_Å": {"its O to the face's Mo": 2.25}, "height_of_its_Mo_above_the_undisturbed_layer's_highest_heavy_atom_Å": 1.6, "bader_charge_of_the_bound_molecule_e": -0.38, "binding_energy_eV": {"r²SCAN+rVV10": -0.93, "rev-vdW-DF2": -0.69, "optB88-vdW": -0.96, "spread": "0.27 eV (29%)"}, "vibrations": "estimated", "desorption": {"log10_prefactor_per_second_at_250_C": 18.5, "log10_rate_constant_per_second": {"r²SCAN+rVV10": [7.8, 9.9, 11.2], "rev-vdW-DF2": [10.7, 12.2, "at once"], "optB88-vdW": [7.5, 9.6, 11.0], "spread": [3.2, 2.6, null]}}}, "fastest_reaction_by_r²SCAN+rVV10_at_250_C": {"equation": "Mo(MeCp)(CO)₂(NO) → its products* (N–O parted)", "doubts": ["Some of these results are doubtful; see the notes after them."], "sort": "the reaction of a pose as DFT relaxed it", "reaction_energy_eV": {"r²SCAN+rVV10": -5.01, "rev-vdW-DF2": -4.33, "optB88-vdW": -4.55, "spread": "0.68 eV (14%)"}, "vibrations": "estimated", "notes_on_the_results": {"doubts": ["No barrier was found on the path to its product, so its rate is an upper limit.", "That nothing hinders its way from the gas is the learned potential's finding alone."]}}, "log10_rate_of_the_fastest_reaction_per_site_per_second": {"r²SCAN+rVV10": [4.2, 4.2, 4.1], "rev-vdW-DF2": [4.2, 4.2, 4.1], "optB88-vdW": [4.2, 4.2, 4.1], "spread": [0.0, 0.0, 0.0]}}, "SiO₂": "It wasn't calculated, since this layer isn't shown to stay at any of these temperatures, by any of the methods."}, "comparison": {"about": "These are calculated steps on ideal slabs, and no forecast of whether or where a film grows, even where the methods agree. A rule that we built on such steps called 22 of 50 published cases of selective deposition rightly (44%), where always saying “no selectivity” gets 25. What follows comes from the same states as the rates above. The precursor's uptake is how often an empty site gains it for at least a second. Where the bound molecule stays that long, every collision is assumed to count, less any that a calculated saddle before that state turns back. Otherwise it's the collisions times the chance of its likeliest reaction that leaves its central atom there. It has a range where a product can fall back or carry that atom off, or where the whole molecule, if it ignored its neighbours, would fill most sites but leaves within a second, as the further step that uses that state up takes a second or no time. Where r²SCAN+rVV10 has a by-product leave within that second, its calculated exit is the further step, and gives no range. By our own criterion the inhibitor stays where a lone molecule takes the layer's form within 100 s at 100 Pa, and then can't return to the gas within a second. A form that loses an H to a metal, or an acidic one to a bare metallic nitride's N or a metal's adsorbed O (whose hop to the metal is assumed), stays instead unless it's over 0.2 eV uphill in free energy, with that H adsorbed or gone as H₂ at 0.1 Pa, and always where we lack the H's energy. The layer is then taken to be complete, unless heat removes one of its molecules, or takes one over the top of a scission on a metal (other than a β hydrogen's), within a second, which may only thin it, and the precursor then has no rate. Nor has it where a form that wouldn't last crosses such a top, or loses one of two fragments other than H, sooner than it returns to the gas. Otherwise, where no form stays the surface is taken to be clean, though a few molecules may still break there, and where only another form does, whose layer wasn't calculated, the precursor has no rate. A layer is full by our own cut-off on what a further molecule gains, and a missing molecule's site is as it was before the inhibitor came. Further bonds, cross-links and reactions of a molecule's leftover ligands are left out, and only a few sorts of loss were searched. A form that has given off a by-product is assumed not to return, though on a hydroxylated oxide it might, by taking a neighbouring OH's proton.", "the_inhibitor's_fate": {"Mo(110)": {"note": "These leave out its decomposition, which has no calculated rate.", "r²SCAN+rVV10": ["stays unless it decomposes", "stays unless it decomposes", "stays unless it decomposes"], "rev-vdW-DF2": ["stays unless it decomposes", "stays unless it decomposes", "stays unless it decomposes"], "optB88-vdW": ["stays unless it decomposes", "stays unless it decomposes", "stays unless it decomposes"]}, "SiO₂": {"r²SCAN+rVV10": ["reacts too slowly to stay", "doesn't stay", "doesn't stay"], "rev-vdW-DF2": ["reacts too slowly to stay", "doesn't stay", "doesn't stay"], "optB88-vdW": ["reacts too slowly to stay", "doesn't stay", "doesn't stay"], "HSE06-D3(BJ)": ["reacts too slowly to stay", "doesn't stay", "doesn't stay"], "ωB97M-V": ["reacts too slowly to stay", "reacts too slowly to stay", "doesn't stay"]}}, "log10_of_the_precursor's_uptake_on_Mo(110)_over_that_on_SiO₂": {"without the inhibitor": {"r²SCAN+rVV10": [13.4, 11.8, 10.7], "rev-vdW-DF2": [15.3, 13.4, 12.0], "optB88-vdW": ["0.0 to 11.1", 9.9, 9.1], "spread": [15.3, 3.5, 2.9]}}, "at_250_C": {"the inhibitor": "By r²SCAN+rVV10, on Mo(110) the inhibitor stays unless it decomposes, and on SiO₂ it doesn't stay. On Mo(110) the layer's form comes from scission of its O–H bond, but a lone molecule mostly reacts by scission of one of its C–H bonds, from which no way to that form was calculated. On Mo(110) no rate is given for the layer's loss by heat. On SiO₂ the inhibitor would react in about 10^3.6 s, so a longer dose or a slightly lower barrier would leave some of it. The film's own surface is like Mo(110), so in this model further doses of the inhibitor would fare on the film as they do there.", "without the inhibitor": "By r²SCAN+rVV10, on Mo(110) the precursor binds by 6.8 eV and stays, and is assumed to be taken up at every collision, which is an upper limit, as any barrier on its way in is left out. On Mo(110) its bound state already has a bond far longer than in the gas, and so is partly reacted. On SiO₂ the precursor is taken up by reacting (O–H* + Mo(MeCp)(CO)₂(NO) → O–Mo(CO)₂(NO)* + MeCpH), at about 10^-8 s⁻¹. Its calculated uptake is at least tenfold faster on Mo(110) by all 3 methods."}}, "run_times": {"about": "Measured hours of all the calculations that this pair draws on, most of which other records share. A card is a GPU.", "programs": ["dft", "dft", "PET-MAD-S 1.6.0", "dft-python", "simple-dftd3 1.7"], "r²SCAN+rVV10": {"core_hours": 1558.63}, "rev-vdW-DF2": {"core_hours": 187.45}, "optB88-vdW": {"core_hours": 210.87}, "HSE06-D3(BJ)": {"core_hours": 37.65, "card_hours": 0.06}, "ωB97M-V": {"core_hours": 149.44, "card_hours": 0.12}, "searches, and other runs": {"core_hours": 541.33, "card_hours": 0.26}}}